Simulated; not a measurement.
{"formula": "Cd2Ge7O16", "space_group": "P-4b2", "property": "band gap under pressure", "method": {"name": "r²SCAN, from cells of slightly less and more volume with the shape and atoms relaxed, at 0 K", "program": "dft", "known_error": "In our tests of r²SCAN on nine mostly stiff crystals without moments, the gap's dE/d ln V was on average 1.0 eV from the measured one and its dE/dP 7 meV per GPa, though a soft crystal's error per GPa can be many times that."}, "notes": ["The remaining notes are on the crystal's structure and ground state.", "The gap in r²SCAN is typically 20 to 30% too narrow, by our tests."], "values": {"gap_slope_with_pressure_meV_per_GPa": 58.5, "gap_slope_with_log_volume_eV": -7.7, "least_direct_gap_slope_with_log_volume_eV": -7.46, "hydrostatic_bulk_modulus_GPa": 131}, "structure": {"cell": {"a": 11.297, "c": 4.648}, "sites": [["Cd", "4g", 0.1636, 0.6636, 0], ["Ge", "2d", 0, 0.5, 0.5], ["Ge", "4g", 0.3648, 0.8648, 0], ["Ge", "8i", 0.0692, 0.1855, 0.4903], ["O", "8i", 0.0007, 0.3818, 0.2513], ["O", "8i", 0.03, 0.2805, 0.7729], ["O", "8i", 0.0649, 0.8611, 0.3337], ["O", "8i", 0.1735, 0.2322, 0.2295]], "relaxed_in": "r²SCAN", "starting_structure": "a calculated one from the Materials Project"}, "ground_state": {"method": "r²SCAN", "program": "dft", "energy_above_hull_meV_per_atom": 12, "band_gap_eV": 3.12, "magnetic_order": "none"}, "notes_on_the_results": {"notes": ["With 2% less and more volume (steps of 0.02 in ln V), and the shape and atoms relaxed, the pressure changes by +2.74 and −2.52 GPa, which is a bulk modulus of 131 GPa. Each 1% of volume changes a by 0.36% and c by 0.27%.", "The r²SCAN gap changes by +153 meV when squeezed and by −155 meV when stretched, so dE/d ln V is −7.70 eV and dE/dP is 58.5 meV per GPa.", "The least direct gap changes by +142 meV when squeezed and by −156 meV when stretched, so its dE/d ln V is −7.46 eV and its dE/dP is 56.7 meV per GPa."]}, "run_times": {"this_property": ["r²SCAN relaxation in a fixed cell, 5 runs (50 atoms, 72 k-points): from 41 s (2 steps) to 3.1 min (5 steps) on 16 vCPUs, summing to 7.2 min.", "r²SCAN single point with band energies, 3 runs (50 atoms, 16 k-points, bands at 13 k-points): 19 to 25 s each on 16 vCPUs (Intel Xeon), summing to 68 s.", "Together these used 2.2 vCPU-hours."]}}